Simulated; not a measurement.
{"formula": "K2InCl4F", "space_group": "P4/mmm", "property": "effective masses", "method": {"name": "r²SCAN+rVV10 without spin–orbit coupling or phonons, as the bare bands' conductivity masses, averaged over each edge's carriers at 300 K", "program": "The DFT code and BoltzTraP2 26.3.1", "known_error": "In our tests against HSE06 with spin–orbit coupling, r²SCAN's mean masses were 8% off for the electrons of 12 semiconductors and 13% off for the holes of nine, which were mostly too light."}, "notes": ["A carrier's mass is the harmonic mean over directions.", "The distance to the next band is the least at one k-point, among the states within 0.1 eV of the edge.", "The remaining notes are on the crystal's structure and ground state.", "The gap of a halide in r²SCAN+rVV10 is typically 25 to 35% too narrow, by our tests."], "structure": {"cell": {"a": 7.132, "c": 4.225}, "sites": [["K", "2e", 0, 0.5, 0.5], ["In", "1a", 0, 0, 0], ["Cl", "4j", 0.2466, 0.2466, 0], ["F", "1b", 0, 0, 0.5]], "relaxed_in": "r²SCAN+rVV10", "starting_structure": "a calculated one, made by putting other elements into a structure from the Materials Project or the Crystallography Open Database and relaxing it with the learned potential PET-OMat"}, "values": {"electron_mass_mₑ": 0.56, "electron_masses_by_direction_mₑ": {"in the ab plane": 0.51, "along c": 0.69}, "electron_density_of_states_mass_mₑ": 0.55, "effective_density_of_conduction_states_at_300_K_per_cm3": 1e+19, "conduction_bottom_at": "Γ", "distance_to_the_next_conduction_band_eV": 2.56, "hole_mass_mₑ": 1.9, "hole_masses_by_direction_mₑ": {"in the ab plane": 1.3, "along c": 20}, "hole_density_of_states_mass_mₑ": 2.8, "effective_density_of_valence_states_at_300_K_per_cm3": 1.2e+20, "valence_top_at": "Z", "distance_to_the_next_valence_band_eV": 0.07}, "ground_state": {"method": "r²SCAN+rVV10", "program": "dft", "energy_above_hull_meV_per_atom": 0, "magnetic_order": "none"}, "run_times": {"this_property": ["r²SCAN+rVV10 single point with band energies, 2 runs (8 atoms, 48 k-points): 8 s (bands at 3 k-points) and 10 s (bands at 36 k-points) on 4 vCPUs (Intel Xeon).", "r²SCAN+rVV10 single point with band energies, 4 runs (8 atoms, 48 k-points): from 6 s (bands at 152 k-points) to 7 s (bands at 320 k-points) on 16 vCPUs (AMD EPYC), summing to 26 s.", "BoltzTraP2, band interpolation and Boltzmann transport (8 atoms, 6 bands, 407 irreducible k-points): 16 s on 4 vCPUs (AMD EPYC).", "Together these used 9.2 vCPU-minutes."]}}